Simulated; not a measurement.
{"formula": "Ag3SI", "space_group": "R3", "property": "relaxed structure and formation energy", "method": {"name": "r²SCAN", "program": "dft", "known_error": "On compounds other than oxides and halides in our tests, it missed measured formation enthalpies by 0.06 eV per atom and volumes by 1.6% on average. Its competing phases and elements may have used any of our builds. Put on one zero, their energies agreed within 0.13 meV per atom in nine of ten, but about one magnetic run in fifty ended in another state."}, "notes": ["A learned potential took the relaxation's first steps, and DFT finished it. No distortion of lower symmetry was looked for, except any that an order of spins or orbitals brings, so the crystal may be unstable against one.", "The values with spin–orbit coupling rest on a further run, with no atom moved. All the others leave it out.", "The hull is built from a list of measured and predicted phases of these elements, in the same method. Most of those were relaxed by a learned potential and then loosely by DFT, which in a few left the potential's cell as it was.", "In our tests the cohesive energies of 22 transition metals missed by 0.4 eV per atom on average, and a compound carries its elements' errors in proportion.", "The formation energy is relative to fcc Ag, orthorhombic S₈ and solid I₂.", "A real form can lie above another if it is made at high pressure or temperature. DFT can also misrank two forms, as r²SCAN puts rutile above anatase, and hcp Co above bcc.", "r²SCAN puts Cu's and Ag's filled d levels too high, so such a compound's gap is typically 0.6 to 1.1 eV too narrow, and can close.", "With spin–orbit coupling a gap in r²SCAN is usually too narrow, so it needn't be nearer the real one than the gap without."], "structure": {"cell": {"a": 6.919, "c": 8.551}, "sites": [["Ag", "9b", 0.0536, 0.4614, 0], ["S", "3a", 0, 0, 0.5562], ["I", "3a", 0, 0, 0.0146]], "relaxed_in": "r²SCAN", "before_relaxation": {"source": "a measured one from the Crystallography Open Database", "space_group": "R3", "cell": {"a": 6.883, "c": 8.43}, "sites": [["Ag", "9b", 0.051, 0.4615, 0], ["S", "3a", 0, 0, 0.5529], ["I", "3a", 0, 0, 0.021]]}}, "values": {"formation_energy_eV_per_atom": -0.169, "energy_above_hull_meV_per_atom": 31, "cohesive_energy_eV_per_atom": 2.73, "band_gap_eV": 0.97, "gap_is_direct": false, "least_direct_gap_eV": 1.4, "density_g_per_cm3": 6.78, "volume_Å3_per_atom": 23.63, "magnetic_order": "none", "formation_energy_with_spin_orbit_eV_per_atom": -0.162, "band_gap_with_spin_orbit_eV": 0.84, "least_direct_gap_with_spin_orbit_eV": 1.31, "dimensions_of_bonding": 3, "is_polar": true, "nearest_neighbours_Å": {"Ag–S": 2.54, "Ag–I": 3.03}, "neighbours": {"Ag": "2 S at 2.54 and 2.58 Å (147° apart), 4 Ag (2 at 3.01 and 2 at 3.15 Å) and 2 I at 3.03 and 3.23 Å [1 more I at 3.80 Å]", "S": "6 Ag (3 at 2.54 and 3 at 2.58 Å)", "I": "6 Ag (3 at 3.03 and 3 at 3.23 Å)"}, "lowest_mixture_of_other_formulas": [{"formula": "Ag2S", "space_group": "Cmcm", "share_of_atoms": 0.6, "formation_energy_eV_per_atom": -0.125, "structure_is_from": "the Materials Project"}, {"formula": "AgI", "space_group": "P6_3mc", "share_of_atoms": 0.4, "formation_energy_eV_per_atom": -0.311, "structure_is_from": "the Materials Project"}], "energy_above_that_mixture_meV_per_atom": 31}, "measured": ["Measured at an unlisted temperature: a = 6.883 Å and c = 8.430 Å (Hull et al., Journal of Physics Condensed Matter, 2001; COD 1510007). The relaxed volume is 2.5% larger. In the measured cell, the relaxed fractional coordinates put every atom within 0.05 Å of its measured place.", "Measured on Ag3SI (β, Pm-3m): density 6.86 g/cm³ (single crystal, measured density).", "Measured on Ag3SI (β, Pm-3m): optical gap 1.11 eV (298 K, annealed, photoacoustic spectroscopy).", "Measured on Ag3SI (α, Im-3m): optical gap 1.47 eV (298 K, quenched, photoacoustic spectroscopy).", "Measured: volume 23.06 Å³/atom (diffraction)."], "notes_on_the_results": {"notes": ["Through its 2 S and 2 I, Ag shares edges with 4 Ag, and corners with 12 Ag (Ag–S/I–Ag 103 to 147°).", "Another structure of this formula, one from the Materials Project in space group P2_1, lies 10 meV per atom below the crystal. That structure has a formation energy of −0.178 eV per atom and 25.3 Å³ per atom, and is listed with 10 atoms in its primitive cell. On its own mesh of k-points, that structure's gap is 0.7 eV in r²SCAN (a full calculation, which looks between those k-points, may find it up to 1 eV narrower, or closed).", "No moments survive from a start with parallel spins.", "The band gap is indirect, from a point near k = (0.47, 0.3, 0) to Γ. The least direct gap lies at a point near k = (0, 0, 0.05). Here k is in the reciprocal axes of the conventional cell."]}, "run_times": {"relaxation_and_ground_state": ["r²SCAN single point, 3 runs (5 atoms): from 5 s (54 k-points) to 16 s (432 k-points) on 4 vCPUs (AMD EPYC), summing to 29 s.", "r²SCAN relaxation (5 atoms, 81 k-points, 5 steps): 13 s on 4 vCPUs (AMD EPYC).", "r²SCAN single point with band energies, 5 runs (5 atoms, 81 k-points): from 6 s (bands at 15 k-points) to 12 s (bands at 79 k-points) on 4 vCPUs (AMD EPYC), summing to 49 s.", "r²SCAN+SOC single point with band energies (5 atoms, 54 k-points, bands at 9 k-points): 13 s on 4 vCPUs (AMD EPYC).", "r²SCAN+SOC single point with band energies (5 atoms, 54 k-points, with a search for the band edges over many further k-points): 8 s on 16 vCPUs (AMD EPYC).", "Together these used 9.1 vCPU-minutes."]}}